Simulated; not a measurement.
{"formula": "Rb3TaS4", "space_group": "Pnma", "property": "dielectric response", "method": {"name": "r²SCAN perturbation theory for the field, and r²SCAN+rVV10 finite displacements for the vibrations, at 0 K", "program": "dft", "known_error": "In our tests against measurements, in r²SCAN, electronic permittivities under 5, in transition metals' compounds, were typically 10% off (4 crystals), and static ones under 20 were 4% off (85, mostly measured at room temperature)."}, "notes": ["The indices and the reflectance, at normal incidence, hold well below the gap and above the vibrations, and the polarisability is by Clausius and Mossotti's relation. A single permittivity is a mean over directions, and the single index and the reflectance follow from the mean electronic permittivity. The principal indices are listed lowest first, and the birefringence is their spread.", "Tensors have x along a and y in the plane of a and b, and a Born tensor is that of the atom at its site's listed position, with a row for each direction of the field. An element's sites are numbered in the structure's order.", "The listed frequencies are harmonic, at Γ and transverse, with each degenerate set given once. Stability away from Γ wasn't calculated.", "The values leave out spin–orbit coupling.", "The remaining notes are on the crystal's structure and ground state.", "The gap in r²SCAN+rVV10 is typically 20 to 30% too narrow, by our tests."], "structure": {"cell": {"a": 9.559, "b": 10.975, "c": 9.601}, "sites": [["Rb", "4c", 0.1422, 0.25, 0.0853], ["Rb", "8d", 0.0509, 0.5419, 0.29], ["Ta", "4c", 0.2179, 0.25, 0.5159], ["S", "4c", -0.0015, 0.25, 0.4226], ["S", "4c", 0.1999, 0.25, 0.7516], ["S", "8d", 0.1672, 0.5786, 0.9494]], "relaxed_in": "r²SCAN+rVV10", "starting_structure": "a calculated one from the Materials Project"}, "values": {"static_permittivity": 7.12, "electronic_permittivity": 3.44, "ionic_permittivity": 3.67, "refractive_index": 1.86, "principal_refractive_indices": [1.846, 1.853, 1.869], "birefringence": 0.023, "reflectance_below_the_gap": 0.09, "electronic_polarisability_Å3_per_formula_unit": 27.0, "static_permittivity_tensor": [[5.98, 0, 0], [0, 9.15, 0], [0, 0, 6.22]], "electronic_permittivity_tensor": [[3.43, 0, 0], [0, 3.49, 0], [0, 0, 3.41]], "born_charges_e": [{"site": "Rb1", "mean": 1.36, "tensor": [[1.47, 0, 0], [0, 1.14, 0], [-0.08, 0, 1.48]]}, {"site": "Rb2", "mean": 1.15, "tensor": [[1.13, -0.18, -0.04], [-0.03, 1.24, -0.07], [-0.11, -0.09, 1.08]]}, {"site": "Ta", "mean": 2.44, "tensor": [[2.33, 0, 0.04], [0, 2.61, 0], [-0.09, 0, 2.39]]}, {"site": "S1", "mean": -1.51, "tensor": [[-2.47, 0, -0.69], [0, -0.87, 0], [-0.55, 0, -1.18]]}, {"site": "S2", "mean": -1.53, "tensor": [[-0.89, 0, 0.11], [0, -0.85, 0], [0.14, 0, -2.83]]}, {"site": "S3", "mean": -1.54, "tensor": [[-1.35, -0.69, -0.27], [-0.9, -2.26, -0.51], [-0.28, -0.59, -1.01]]}], "infrared_active_frequencies_cm-1": [38, 39, 57, 57, 59, 60, 67, 68, 76, 80, 84, 86, 89, 93, 99, 100, 107, 112, 113, 116, 159, 167, 171, 174, 177, 181, 188, 188, 415, 416, 417, 424, 432, 445, 446], "permittivity_that_each_adds": [0.03, 1.27, 0.0, 0.01, 0.0, 0.0, 0.09, 0.07, 0.06, 0.18, 0.07, 0.03, 0.59, 0.36, 0.07, 0.03, 0.0, 0.15, 0.02, 0.02, 0.02, 0.01, 0.03, 0.02, 0.04, 0.06, 0.0, 0.03, 0.1, 0.09, 0.15, 0.04, 0.03, 0.0, 0.0], "other_optical_frequencies_cm-1": [24, 29, 37, 43, 44, 47, 49, 51, 52, 55, 57, 59, 64, 64, 68, 69, 69, 72, 73, 75, 76, 78, 80, 85, 89, 90, 92, 96, 96, 101, 101, 103, 106, 113, 114, 115, 124, 161, 162, 171, 175, 177, 178, 181, 181, 181, 185, 185, 188, 415, 418, 420, 421, 431, 436, 438, 446, 447], "highest_polar_longitudinal_frequency_cm-1": 450}, "ground_state": {"method": "r²SCAN+rVV10", "program": "dft", "energy_above_hull_meV_per_atom": 0, "magnetic_order": "none"}, "notes_on_the_results": {"notes": ["Of the 3.67 that the ions add to the mean permittivity, 1.27 comes from the vibration at 39 cm⁻¹ (kinetic energy 75% Rb and 15% S), 0.59 from that at 89 cm⁻¹ (64% Rb, 19% Ta and 17% S) and 0.36 from that at 93 cm⁻¹ (61% Rb, 28% Ta and 12% S). The polar vibrations' mean frequency, weighted by what each adds and taken over inverse squares, is 58 cm⁻¹.", "The lowest optical vibration's kinetic energy is 72% Rb, 14% Ta and 14% S, and the highest one's 100% S.", "The structure's symmetry forbids piezoelectricity."]}, "run_times": {"this_property": ["r²SCAN+rVV10 finite-difference Γ-point phonons with their ground state (32 atoms, 3×3×3 k-mesh): 6.2 min on 16 vCPUs (AMD EPYC).", "r²SCAN DFPT permittivity and Born charges with their ground state (32 atoms, 3×3×3 k-mesh, further k-points of its own for the field's response): 38 s on 16 vCPUs (AMD EPYC).", "Together these used 1.8 vCPU-hours."]}}